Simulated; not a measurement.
{"formula": "Sb2O3", "space_group": "Pccn", "property": "point defect", "of": {"defect": "Sn on Sb's site"}, "method": {"name": "r²SCAN supercell at one k-point, searched from several starting structures in PBEsol, relaxed in VASP, given its energies by single points in our DFT code, corrected for its size, and set against HSE06's band edges", "program": "VASP 6.6.1 for the supercells' structures, with our DFT code for their energies, our DFT code for the band edges and the permittivity, and pydefect 0.10.1 for the correction", "known_error": "Twenty donors' levels were 0.15 eV from measured ones on average, but the seven deeper than 0.1 eV were 0.4 off and the worst 1.4, and localised holes were up to 0.8 eV too deep; formation energies were 0.5 eV off for Schottky and Frenkel pairs, nearly all in halides, and a like calculation of neutral oxygen vacancies was 0.8 eV off. All those tests but the oxygen vacancies' had VASP's energies for the supercells, and not our DFT code's. The cells weren't relaxed again in our DFT code, which would usually change the energies only slightly."}, "notes": ["The remaining notes are on the crystal's structure and ground state.", "The gap in r²SCAN is typically 20 to 30% too narrow, by our tests."], "caution": "Some of these results are doubtful; see the notes after them.", "values": {"host_band_gap_eV": 3.19, "stable_charges": [1, 0, -1], "transition_levels": [{"charges": "+1/0", "above_valence_band_eV": null, "below_conduction_band_eV": null}, {"charges": "0/-1", "above_valence_band_eV": 1.01, "below_conduction_band_eV": 2.18, "kind": "hole localised at the defect"}], "formation_energy_with_fermi_level_at_valence_band_top_eV": {"+1": 0.75, "0": 1.43, "-1": 2.44}, "formation_energy_with_fermi_level_in_mid_gap_eV": 0.84, "growth_for_these_energies": {"favours_the_defect": "most", "chemical_potentials_from_elements_at_0_K_eV": {"Sn": -0.93, "Sb": 0.0}, "in_equilibrium_with": ["elemental Sb", "solid SnO₂ from the Materials Project"]}, "unpaired_electrons": {"+1": 0, "0": 1, "-1": 0}}, "structure": {"cell": {"a": 5.029, "b": 12.519, "c": 5.438}, "sites": [["Sb", "8e", 0.0465, 0.1274, 0.1786], ["O", "4c", 0.25, 0.25, 0.0247], ["O", "8e", 0.152, 0.0592, 0.8567]], "relaxed_in": "r²SCAN", "starting_structure": "a measured one from the Crystallography Open Database"}, "ground_state": {"method": "r²SCAN", "program": "our DFT code", "energy_above_hull_meV_per_atom": 0, "magnetic_order": "none"}, "notes_on_the_results": {"notes": ["Charges from +1 to −1 were calculated, in a supercell of 80 atoms whose images lie 10.9 Å apart. There, at one mean-value k-point, away from Γ, VASP relaxed eight defect structures with PBEsol, and then, with r²SCAN, the best at each charge that the defect held. A relaxation stops, often at its first step in the second functional, once it is predicted to gain under 4 meV more in the first or 8 meV in the second, and that gain is counted. One that runs out of steps may have up to 50 meV left. The size correction (after Kumagai and Oba) uses a static permittivity taken as 13 to over 200 by axis. In our DFT code's perturbation theory with r²SCAN a polar vibration is too near zero in frequency to fix the permittivity, and that vibration is taken as real and very soft.", "Aligned by the mean electrostatic potential, HSE06's valence-band top lies 0.38 eV below r²SCAN's, and its conduction-band bottom 0.20 eV above r²SCAN's, whose gap is 2.61 eV with the supercell's settings. These values leave out spin–orbit coupling, which hardly changes the ground state's gap. Unless it is said below, a deep level stays put while those edges move, so its depth changes by that edge's shift.", "The formation energies and levels are from single points in our DFT code with r²SCAN, at the same k-point, on the structures that VASP relaxed: the perfect cell's and the defect's at charges of +1, 0 and −1, and also as the trapped hole distorts it. The elements' energies are our DFT code's too, as the chemical potentials are. The structures, the spins, the orbitals that decide which states count and the relaxation that follows a capture are VASP's. So are r²SCAN's own gap and band edges above.", "The level (+1/0) isn't settled, since if the localised hole comes out too deep, it comes out too near the valence band. The crossing (+1/−1) doesn't depend on that, and lies 0.84 eV above the valence-band top. At the level (0/−1) the hole is localised on a single Sn (one with 4 O neighbours). Its energy is taken from the orbital that it empties, in the distorted cell with that orbital filled, since r²SCAN would spread it out, and moves with the valence-band top from r²SCAN to HSE06. In our tests holes that spread this far over their neighbours came out 0.2 to 0.3 eV too deep in a cell of the usual size.", "At a charge of −1, it has 4 O at 2.14 to 2.48 Å, where Sb had 4 O at 1.99 to 2.55 Å. At a charge of +1, it has 5 O at 1.98 to 2.19 Å, where Sb had 3 O at 1.99 to 2.03 Å, and lies 0.3 Å off the site, and one O atom has moved 0.8 Å towards the defect's site. At a charge of 0 the defect has the localised hole. 48% of its orbital is on one Sn, with 26% in all on three O nearby. The Sn's 4 bonds to O, of 2.14 to 2.48 Å, shorten by between 0.08 and 0.12 Å. The Sn moves 0.21 Å relative to those neighbours.", "The following capture's numbers are only for information, and aren't settled, since the carrier is loosely trapped, and in GaN such a one's emission came out 0.8 eV too low. At a charge of 0 the defect can capture an electron from the conduction-band bottom, which frees 2.18 eV. The atoms then move, by 4.3 amu^½ Å in mass-weighted distance, and give 0.97 eV to phonons, so the emission peaks at 1.20 eV. Of that relaxation, 0.35 eV is the correction for the cell's size, mostly for the ions' polarisation beyond it. The motion and its forces are only those within the cell. By the forces that set off that motion, the phonons' mean energy is 51 meV, and so the Huang–Rhys factor is 19. That makes the band 0.53 eV wide at half its height in the cold, and 0.60 eV at 300 K. The two states' parabolas cross 0.37 eV up, which is the classical barrier to capture without light. Any error in HSE06's gap passes into these energies.", "Whether the perfect crystal traps a hole as deeply isn't known.", "These numbers aren't settled, and are only for information. Counted from the valence-band top, the runs put the level (+1/0) at 0.67 eV.", "O₂ is taken as no richer than at 1000 K and 1 bar, and all else is at 0 K. With the Fermi level less than 0.75 eV below the conduction-band bottom its energy is below zero, so it would form until it had pushed the Fermi level back.", "The charge 0 is stable by only 0.17 eV, which is within this method's error, so it may not be stable at all. Only the nearest neighbours are listed, so longer bonds may be left out. HSE06 often makes so wide a gap too narrow, by a few tenths of an eV or, in the widest, by over 2 eV, so levels may lie further from one edge or both than is given, and one just inside the true gap may be missed. The edges' error also passes into the formation energies of charged states, and of those with a shallow or localised carrier.", "Another form of this crystal is 2 meV per atom lower, so this one may be unstable to a distortion that this supercell can't hold."]}, "run_times": {"this_property": ["Our DFT code, r²SCAN single point, 2 runs (20 atoms): 15 s (36 k-points) and 28 s (120 k-points) on 4 vCPUs (AMD EPYC).", "Our DFT code, HSE06 single point (20 atoms, 36 k-points): 77 s on 16 vCPUs (AMD EPYC).", "Our DFT code, r²SCAN single point with band energies (20 atoms, 64 k-points, bands at 4 k-points): 23 s on 4 vCPUs (AMD EPYC).", "Our DFT code, r²SCAN DFPT Γ-point phonons, permittivity and Born charges with their ground state (20 atoms, 48 k-points, further k-points of its own for the field's response): 67 s on 16 vCPUs (AMD EPYC).", "Our DFT code, r²SCAN DFPT Γ-point phonons with their ground state (20 atoms, 160 k-points): 1.9 min on 16 vCPUs (AMD EPYC).", "pydefect, finite-size charge corrections, 15 runs: 2 to 4 s each on 4 vCPUs, summing to 42 s.", "Our DFT code, r²SCAN single point, 5 runs (80 atoms, 1 k-point): from 61 s (charged cell) to 2.2 min (spin-polarised) on 4 vCPUs (Intel Xeon), summing to 6.5 min.", "Our DFT code, r²SCAN single point with band energies (20 atoms, 64 k-points, bands at 14 k-points): 68 s on 4 vCPUs (Intel Xeon).", "Its runs, timed or not, include those on the perfect crystal, and any on an element, but not those behind its hull of competing phases."]}}